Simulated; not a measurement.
{"formula": "K3PoF", "space_group": "Pm-3m", "property": "electric field gradients and quadrupole couplings", "method": {"name": "r²SCAN+rVV10", "program": "dft", "known_error": "In our tests on 74 crystals, 83 quadrupole couplings of various elements lay typically 10% from the measured ones, and within 25% four times in five, though small ones can be far off."}, "notes": ["The gradients are for atoms at rest. Vzz is the tensor's principal value of largest size. A coupling is the size of eQVzz/h, for the isotope's tabulated quadrupole moment Q (Stone, IAEA, INDC(NDS)-0833, 2021).", "Spin–orbit coupling is left out, which can move the gradients at and beside Po. In our tests it moved some heavy elements' by next to nothing, and Bi's in Bi₂Se₃ by over half.", "The remaining notes are on the crystal's structure and ground state.", "Nearly all the compounds of Po from which the hull is built are copies of like elements' compounds, so a missing competing phase is likelier than usual.", "Without spin–orbit coupling, the gap in r²SCAN+rVV10 of a compound of Pb, Bi or Po can be far wider than the real one, as it is in PbTe and Bi₂Te₃.", "With spin–orbit coupling a gap in r²SCAN+rVV10 is usually too narrow, so it needn't be nearer the real one than the gap without."], "structure": {"cell": {"a": 5.281}, "sites": [["K", "3c", 0, 0.5, 0.5], ["Po", "1a", 0, 0, 0], ["F", "1b", 0.5, 0.5, 0.5]], "relaxed_in": "r²SCAN+rVV10", "starting_structure": "a guess, made by putting other elements into another crystal's structure, with its cell estimated from like compounds, by learned potentials and a fit to DFT's volumes"}, "values": {"sites": {"K": {"Vzz_1e21_V_per_m2": -1.62, "asymmetry": 0.0, "Vzz_axis": "along ⟨100⟩ (towards a neighbouring F)", "isotope": "39K", "quadrupole_coupling_size_MHz": 2.36, "highest_NQR_line_MHz": 1.18}, "Po": {"Vzz_1e21_V_per_m2": 0.0}, "F": {"Vzz_1e21_V_per_m2": 0.0}}}, "ground_state": {"method": "r²SCAN+rVV10", "program": "dft", "energy_above_hull_meV_per_atom": 0, "magnetic_order": "none"}, "notes_on_the_results": {"notes": ["Among the atoms of K, Vzz lies along 3 different directions."]}, "run_times": {"this_property": ["r²SCAN+rVV10 single point with electric field gradients (5 atoms, 256 k-points): 14 s on 4 vCPUs (Intel Xeon)."]}}